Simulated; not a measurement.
{"material": "amorphous SiO₂/largely crystalline HfO₂ with an oxide layer of 75% Sr and 25% Ga", "family": "dipole layers between amorphous silica and largely crystalline hafnia", "design": {"dopant": "Sr", "codopant": "Ga", "share": 25}, "added_cations_1e14_per_cm2": {"Ga": 1.81, "Sr": 5.44}, "method": "Learned potentials made this structure. NEP89 quenched the two films, and PET-MAD relaxed them, and then, with every mass set to 25 u, melted the middle of the stack at 5000 K, held it at 3200 K for 4.5 ps, cooled it to 1400 K in 9 ps and then to 100 K, and relaxed it. r²SCAN at 500 eV (PAW, Γ point, dipole correction) then relaxed it for up to 12 steps, towards 0.12 eV/Å. Atoms tagged 0 stayed where the potentials put them, and those tagged 2 moved as one body. The undoped stacks' and crystalline oxides' values were calculated beforehand in the DFT code, with the same PAW files. A threshold shift is the vacuum step of a blank, which is the same stack with a layer of HfO₂, less this stack's.", "check_against_measurements": "This method missed its check: for six elements, differences between mean shifts were 0.32 V off, where 0.25 was allowed and predicting no change gives 0.44. That supports a large change's direction, and not its size. The other quantities are unchecked. No measured shift was compared for Ga. Measured with Sr alone, in other stacks: the most negative of five caps of unknown dose (Kirsch et al., Applied Physics Letters, 2008), whose shifts were 0.25 to 0.6 V in size (Sivasubramani et al., VLSI Symposium 2007).", "limits": "There is no silicon channel, gate metal or fixed charge, and the layer was put at the interface by hand. The potentials have no explicit long-range electrostatics. PET-MAD's energies favour large dipoles more than r²SCAN's do, so it probably exaggerates differences between layers. The slab's free faces can set its gap. The melt's height is fixed by an assumed volume for each oxide, which the added thickness mostly repeats.", "note": "This is one small glass. Its step scatters from glass to glass by 0.6 to 1.2 V, depending on the layer, so only the mean of many is a prediction. A state's shares are as the DFT code divides it among the atoms, and another division would give other shares.", "zero_of_the_shifts": "The blank only adds HfO₂ to HfO₂, which should shift nothing, yet its vacuum step lies 0.26 ± 0.05 V from that of the stack with no layer, for an unknown cause. So the zero of these shifts is unsure by about that much, and those from the blank were mostly more negative than the measured ones.", "threshold_shift_of_all_cells_V": {"mean": -0.777, "standard_error": 0.074, "cells": 128, "mean_from_the_stack_with_no_layer": -0.512}, "r2SCAN": {"vacuum_step_hafnia_less_silica_eV": -0.724, "slab_gap_eV": 3.579, "highest_filled_state_shares": {"O": 0.94, "Si": 0.0, "Hf": 0.0, "Sr": 0.02, "Ga": 0.03}, "lowest_empty_state_shares": {"O": 0.39, "Si": 0.0, "Hf": 0.6, "Sr": 0.0, "Ga": 0.0}, "threshold_shift_V": -0.627, "largest_force_left_eV_per_angstrom": 0.106, "dopants": {"Ga": {"effective_coordination_number": 3.96, "oxygen_bond_angstrom": 1.866, "share_of_its_oxygens_on_Si": 0.0, "share_of_its_oxygens_on_Hf": 0.89}, "Sr": {"effective_coordination_number": 4.89, "oxygen_bond_angstrom": 2.501, "share_of_its_oxygens_on_Si": 0.35, "share_of_its_oxygens_on_Hf": 0.65}}, "Si_O_Si_bridges": 46, "oxygens_on_one_Si": 4, "O_O_bonds": 0}, "structure_from_the_learned_potentials": {"cell_angstrom": [10.5, 10.5, 29.0], "elements": "O O O O Si O O Si O Si O Si O O O O O Si Si O O Si Si Si O Si O O O Si O O O Si Si O O O Si O Si O O Si O Si O O Si O O O O O Si O O O O O O Si O Si Si O O O Si O O Si O O Hf O O O O O Hf O Hf Hf O O O Hf Hf O Hf Hf O O Hf Hf O O O O O O O O O Hf O O Hf Hf O O O O O O O Hf O O O Hf Hf Hf O Hf Hf O O O Hf O O O Hf O O O Hf O Hf O Hf O Sr Ga Sr O O Ga Sr Sr Sr O O O O O Sr O O", "tags": "11101010110011101010101001111111010100000111000000000001100111001111000111221212221211212222211111112212122121221211212111211122221221122111212211111111111111111", "positions_angstrom": [[0.842, 7.773, 12.004], [7.57, 7.945, 9.979], [0.252, 5.151, 11.167], [5.884, 2.443, 5.619], [0.536, 1.577, 11.556], [0.564, 1.267, 5.534], [7.113, 2.031, 12.139], [8.22, 1.629, 8.419], [9.005, 5.969, 9.262], [3.985, 5.508, 10.561], [4.979, 0.571, 7.384], [3.121, 4.092, 7.801], [5.918, 10.298, 12.825], [0.33, 9.202, 9.88], [1.386, 6.857, 9.627], [8.508, 2.124, 5.379], [8.926, 9.027, 11.868], [9.2, 8.319, 5.996], [1.486, 8.378, 9.092], [8.0, 7.351, 5.39], [5.751, 0.65, 10.165], [5.835, 0.018, 8.637], [7.857, 7.815, 11.612], [1.862, 1.843, 8.896], [3.276, 1.653, 5.75], [4.29, 8.028, 9.041], [8.475, 1.812, 9.964], [3.322, 4.899, 9.201], [8.753, 6.496, 11.843], [1.287, 6.405, 11.172], [8.239, 4.145, 11.045], [2.751, 5.911, 11.646], [7.012, 6.582, 7.667], [9.189, 5.409, 10.764], [3.934, 6.487, 6.288], [2.988, 8.916, 9.426], [9.583, 1.3, 7.616], [5.411, 6.386, 5.594], [4.66, 1.943, 6.568], [0.157, 7.94, 5.347], [6.974, 6.236, 6.066], [0.416, 0.051, 12.084], [3.131, 1.747, 9.902], [8.393, 2.59, 11.346], [1.915, 0.639, 7.804], [9.534, 1.0, 6.012], [1.792, 3.168, 7.933], [2.84, 7.321, 5.429], [8.152, 7.243, 8.627], [7.395, 0.229, 8.231], [2.162, 9.77, 5.543], [4.149, 7.168, 7.73], [7.429, 4.682, 5.747], [3.195, 5.057, 6.514], [1.643, 8.293, 5.926], [4.599, 1.988, 12.093], [4.57, 7.044, 10.283], [9.048, 9.944, 5.745], [7.467, 2.858, 7.661], [6.663, 7.63, 12.667], [5.094, 4.688, 11.254], [5.878, 0.967, 11.778], [4.41, 3.12, 7.658], [1.981, 0.748, 6.159], [3.217, 1.349, 11.503], [0.614, 1.751, 9.944], [5.532, 8.975, 8.774], [1.919, 2.14, 12.222], [7.337, 3.072, 6.053], [9.196, 7.953, 7.599], [1.437, 8.235, 7.523], [10.499, 9.111, 11.491], [7.778, 8.462, 15.436], [0.491, 8.615, 19.942], [2.251, 0.557, 23.225], [0.498, 6.956, 23.65], [5.589, 3.605, 17.835], [2.254, 9.804, 21.641], [0.44, 3.668, 19.903], [5.752, 9.811, 21.638], [9.25, 0.558, 23.223], [5.751, 7.284, 21.838], [9.298, 10.147, 19.435], [5.751, 0.561, 23.222], [6.955, 6.185, 16.837], [2.366, 3.004, 18.125], [5.751, 2.034, 21.832], [7.51, 2.177, 18.121], [7.502, 8.398, 22.121], [7.502, 4.515, 23.595], [5.75, 5.81, 23.226], [0.502, 3.143, 22.123], [4.002, 4.515, 23.598], [7.381, 2.904, 16.144], [7.623, 7.497, 18.248], [0.335, 2.365, 18.024], [5.938, 8.629, 17.928], [7.197, 5.908, 19.523], [4.051, 5.768, 19.153], [3.843, 0.555, 19.07], [0.501, 4.513, 23.595], [9.252, 7.279, 21.829], [0.516, 2.647, 16.134], [7.504, 6.958, 23.648], [7.559, 8.634, 19.983], [7.502, 3.148, 22.121], [2.251, 7.276, 21.835], [10.354, 7.06, 16.161], [4.0, 8.396, 22.125], [9.024, 4.774, 19.609], [7.501, 9.766, 23.596], [0.5, 9.763, 23.592], [7.45, 3.354, 19.916], [2.251, 2.026, 21.834], [7.496, 0.624, 19.682], [4.048, 8.729, 20.054], [3.999, 6.956, 23.653], [5.602, 4.682, 19.577], [9.252, 2.029, 21.834], [3.837, 1.335, 15.973], [4.075, 3.315, 20.056], [2.412, 4.516, 19.474], [4.0, 3.147, 22.123], [6.617, 6.986, 14.742], [9.216, 8.861, 17.838], [2.319, 9.748, 19.49], [2.25, 5.807, 23.227], [5.75, 4.562, 21.64], [4.0, 1.706, 23.649], [4.002, 9.765, 23.598], [4.15, 2.02, 17.722], [7.5, 1.708, 23.647], [9.248, 9.807, 21.638], [9.769, 2.37, 12.169], [5.744, 9.957, 19.411], [9.252, 4.556, 21.637], [0.501, 1.705, 23.653], [1.589, 5.824, 18.225], [0.545, 7.466, 18.0], [2.177, 8.671, 17.821], [9.251, 5.809, 23.221], [7.541, 5.196, 14.42], [0.502, 8.393, 22.12], [2.253, 4.555, 21.642], [4.021, 7.108, 17.052], [6.411, 4.474, 16.151], [9.533, 4.572, 15.641], [5.96, 0.906, 17.747], [5.051, 5.317, 15.244], [9.562, 8.714, 15.737], [1.662, 1.028, 14.779], [4.294, 8.423, 12.566], [5.734, 3.946, 13.258], [0.744, 0.642, 19.222], [9.194, 3.696, 17.961], [0.116, 9.956, 15.174], [4.956, 8.098, 14.929], [3.132, 10.339, 11.911], [5.95, 10.314, 15.428], [9.46, 6.489, 18.82], [9.182, 1.104, 17.908]]}, "structure_after_r2SCAN": {"cell_angstrom": [10.5, 10.5, 29.0], "elements": "O O O O Si O O Si O Si O Si O O O O O Si Si O O Si Si Si O Si O O O Si O O O Si Si O O O Si O Si O O Si O Si O O Si O O O O O Si O O O O O O Si O Si Si O O O Si O O Si O O Hf O O O O O Hf O Hf Hf O O O Hf Hf O Hf Hf O O Hf Hf O O O O O O O O O Hf O O Hf Hf O O O O O O O Hf O O O Hf Hf Hf O Hf Hf O O O Hf O O O Hf O O O Hf O Hf O Hf O Sr Ga Sr O O Ga Sr Sr Sr O O O O O Sr O O", "tags": "11101010110011101010101001111111010100000111000000000001100111001111000111221212221211212222211111112212122121221211212111211122221221122111212211111111111111111", "positions_angstrom": [[0.859, 7.819, 11.988], [7.596, 8.006, 9.936], [0.254, 5.173, 11.204], [5.884, 2.443, 5.619], [0.534, 1.653, 11.539], [0.564, 1.267, 5.534], [7.106, 2.073, 12.109], [8.22, 1.629, 8.419], [9.01, 5.979, 9.258], [3.972, 5.499, 10.56], [4.979, 0.571, 7.384], [3.121, 4.092, 7.801], [5.986, 10.28, 12.708], [0.341, 9.229, 9.868], [1.357, 6.859, 9.622], [8.508, 2.124, 5.379], [8.942, 9.102, 11.838], [9.2, 8.319, 5.996], [1.481, 8.381, 9.092], [8.0, 7.351, 5.39], [5.741, 0.711, 10.121], [5.835, 0.018, 8.637], [7.892, 7.886, 11.554], [1.862, 1.843, 8.896], [3.276, 1.653, 5.75], [4.29, 8.016, 9.05], [8.476, 1.853, 9.958], [3.3, 4.899, 9.2], [8.82, 6.592, 11.806], [1.284, 6.437, 11.176], [8.229, 4.203, 11.04], [2.745, 5.926, 11.64], [7.012, 6.582, 7.667], [9.2, 5.451, 10.769], [3.934, 6.487, 6.288], [2.987, 8.897, 9.449], [9.583, 1.3, 7.616], [5.411, 6.386, 5.594], [4.66, 1.943, 6.568], [0.157, 7.94, 5.347], [6.974, 6.236, 6.066], [0.427, 0.127, 12.027], [3.129, 1.693, 9.895], [8.386, 2.648, 11.332], [1.915, 0.639, 7.804], [9.534, 1.0, 6.012], [1.792, 3.168, 7.933], [2.84, 7.321, 5.429], [8.152, 7.243, 8.627], [7.395, 0.229, 8.231], [2.162, 9.77, 5.543], [4.149, 7.168, 7.73], [7.429, 4.682, 5.747], [3.195, 5.057, 6.514], [1.643, 8.293, 5.926], [4.602, 1.98, 12.067], [4.582, 7.02, 10.274], [9.048, 9.944, 5.745], [7.467, 2.858, 7.661], [6.659, 7.626, 12.528], [5.063, 4.654, 11.247], [5.894, 0.996, 11.726], [4.41, 3.12, 7.658], [1.981, 0.748, 6.159], [3.21, 1.357, 11.501], [0.608, 1.831, 9.928], [5.52, 8.982, 8.802], [1.933, 2.203, 12.182], [7.337, 3.072, 6.053], [9.196, 7.953, 7.599], [1.437, 8.235, 7.523], [10.524, 9.169, 11.488], [8.043, 8.416, 15.108], [0.832, 8.669, 19.605], [2.606, 0.61, 22.896], [0.854, 7.009, 23.32], [5.939, 3.646, 17.546], [2.609, 9.857, 21.312], [0.797, 3.728, 19.576], [6.107, 9.864, 21.308], [9.605, 0.612, 22.894], [6.106, 7.337, 21.509], [9.663, 10.177, 19.105], [6.106, 0.614, 22.892], [7.279, 6.202, 16.612], [2.708, 3.082, 17.784], [6.106, 2.087, 21.502], [7.876, 2.205, 17.83], [7.857, 8.451, 21.792], [7.857, 4.569, 23.265], [6.106, 5.864, 22.897], [0.858, 3.197, 21.794], [4.357, 4.568, 23.269], [7.699, 2.908, 15.858], [7.988, 7.531, 17.974], [0.688, 2.407, 17.7], [6.321, 8.704, 17.611], [7.569, 5.952, 19.251], [4.412, 5.821, 18.934], [4.162, 0.598, 18.744], [0.856, 4.567, 23.265], [9.607, 7.332, 21.499], [0.85, 2.559, 15.8], [7.859, 7.011, 23.319], [7.917, 8.687, 19.666], [7.857, 3.201, 21.791], [2.606, 7.33, 21.506], [10.607, 6.955, 15.87], [4.355, 8.449, 21.796], [9.393, 4.811, 19.281], [7.857, 9.819, 23.267], [0.855, 9.816, 23.263], [7.815, 3.399, 19.592], [2.606, 2.08, 21.504], [7.867, 0.668, 19.368], [4.391, 8.767, 19.701], [4.354, 7.01, 23.324], [5.97, 4.735, 19.272], [9.607, 2.083, 21.504], [4.205, 1.416, 15.674], [4.426, 3.352, 19.717], [2.765, 4.566, 19.16], [4.356, 3.2, 21.794], [6.776, 6.961, 14.564], [9.555, 8.89, 17.484], [2.649, 9.794, 19.164], [2.606, 5.86, 22.897], [6.106, 4.615, 21.31], [4.356, 1.76, 23.32], [4.358, 9.818, 23.269], [4.491, 2.088, 17.437], [7.855, 1.761, 23.318], [9.604, 9.86, 21.309], [9.767, 2.444, 12.156], [6.086, 10.014, 19.098], [9.607, 4.609, 21.308], [0.856, 1.758, 23.323], [1.998, 5.919, 17.915], [0.869, 7.494, 17.647], [2.456, 8.773, 17.456], [9.606, 5.863, 22.891], [7.674, 5.145, 14.184], [0.857, 8.446, 21.791], [2.608, 4.609, 21.313], [4.307, 7.2, 16.927], [6.744, 4.503, 15.928], [9.818, 4.438, 15.196], [6.292, 0.965, 17.487], [5.269, 5.368, 15.156], [9.836, 8.59, 15.369], [2.01, 0.836, 14.561], [4.32, 8.431, 12.561], [5.672, 3.891, 13.263], [1.1, 0.699, 18.901], [9.56, 3.744, 17.612], [0.456, 9.728, 14.736], [5.166, 8.136, 14.81], [3.113, 10.378, 12.016], [6.268, 10.306, 15.244], [9.837, 6.555, 18.578], [9.54, 1.133, 17.591]]}, "run_times": ["melt and quench of 2 cells with the learned potential PET-MAD, 64 runs (161 atoms): 2,079 to 7,228 s each on 4 vCPUs (AMD EPYC, Intel Xeon).", "r²SCAN relaxation, 128 runs (161 atoms): 100 to 903 s each on 16 vCPUs (AMD EPYC, Intel Xeon).", "HSE06 single point, 4 runs (161 atoms): 386 to 603 s each on 16 vCPUs (AMD EPYC)."]}